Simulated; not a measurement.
{"formula": "La2NiMnO6", "space_group": "Fm-3m", "property": "band gap", "method": {"name": "HSE06, without phonons or spin–orbit coupling", "program": "dft", "known_error": "In our tests on 44 magnetic insulators of 3d metals, HSE06 missed the measured gap, mostly an edge of absorption, by 0.7 eV on average, and was usually too wide."}, "notes": ["The least direct gap is taken within one spin.", "HSE06's band edges were sought on its k-mesh, at points where the ground state's bands lie at or near their edges, and where its own levels pointed to a narrower gap. So a place that symmetry doesn't fix is usually taken from those bands, and is only rough.", "Coordinates of k are in the reciprocal axes of the conventional cell.", "The remaining notes are on the crystal's structure and ground state.", "r²SCAN+U can choose the wrong magnetic order, or give one to a crystal that really has none."], "caution": "The crystal's structure or ground state is in some doubt; see the notes after the results.", "values": {"band_gap_eV": 2.46, "gap_type": "indirect", "valence_top_at": "L", "conduction_bottom_at": "X", "least_direct_gap_eV": 3.39, "least_direct_gap_at": "near k = (0.61, 0.33, 0.06)", "sizes_of_the_largest_moments_within_atomic_spheres_μB": {"Mn": 2.7, "Ni": 1.64}}, "measured": ["Measured on La2MnNiO6 (P21/c): band gap 1.4 eV.", "Measured on La2NiMnO6 (phase not stated): band gap 1.08 eV (direct).", "Measured on La2NiMnO6 (monoclinic B-site ordered double perovskite, P21/c): band gap 1.42 eV (ceramic, UV-visible absorption).", "Measured on La2NiMnO6 (double perovskite): ordered moment 3 μB (ceramic, for Mn, neutron diffraction).", "Measured on La2NiMnO6 (double perovskite): ordered moment 1.9 μB (ceramic, for Ni, neutron diffraction)."], "structure": {"cell": {"a": 7.716}, "sites": [["La", "8c", 0.25, 0.25, 0.25], ["Ni", "4a", 0, 0, 0], ["Mn", "4b", 0.5, 0.5, 0.5], ["O", "24e", 0.2564, 0, 0]], "relaxed_in": "r²SCAN+U (U = 2.4 eV on Ni and 1.7 eV on Mn)", "starting_structure": "a calculated one from the Open Quantum Materials Database"}, "ground_state": {"method": "r²SCAN+U", "program": "dft", "energy_above_hull_meV_per_atom": 34, "band_gap_eV": 1.57, "magnetic_order": "ferromagnetic"}, "notes_on_the_results": {"notes": ["Both edges belong to the majority spin.", "The remaining notes are on the crystal's structure and ground state.", "The crystal lies 34 meV per atom above another structure of this formula, one from the Materials Project in space group P2_1/c."]}, "run_times": {"this_property": ["HSE06 single point with band energies (10 atoms, 4×4×4 k-mesh, bands at 2 k-points, spin-polarised): 21 s on 16 vCPUs (AMD EPYC)."]}}